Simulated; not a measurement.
{"formula": "Cu12Sb3AsS16", "space_group": "Amm2", "property": "surface energy and work function", "of": {"face": "(0 1 0)", "termination": "half a plane of Cu8S8, with Cu4Sb3AsS8 at 1.88 Å beneath it as cut"}, "method": {"name": "r²SCAN on a slab", "program": "dft", "known_error": "In our r²SCAN tests, work functions were 0.2 eV too low on average and up to 0.7 (37 faces of 16 crystals), and five elements' mean surface energies within 21% of measurement; compounds' are untested."}, "notes": ["The surface stress is rough: in our test on one face of a metal, it went from 0.8 to 1.9 N/m with the mesh and the thickness.", "The cut leaves half of one plane on each side, and a face that ends in a whole plane can have very different values.", "The cut breaks 7.4 Cu–S (2.28 to 2.30 Å) and 2.5 Sb–S (2.43 Å) bonds per nm², for the two new faces together.", "The slab is bare and stoichiometric. A learned potential (PET-OMat) chose its cut and starting positions, from which r²SCAN relaxed it. A reconstruction may have been missed, and no other thickness was tried.", "The values leave out spin–orbit coupling.", "The remaining notes are on the crystal's structure and ground state.", "r²SCAN puts Cu's and Ag's filled d levels too high, so such a compound's gap is typically 0.6 to 1.1 eV too narrow, and can close."], "caution": "Some of these results are doubtful; see the notes after them.", "structure": {"cell": {"a": 15.115, "b": 7.553, "c": 10.681}, "sites": [["Cu", "2a", 0, 0, 0.0002], ["Cu", "2b", 0.5, 0, 0], ["Cu", "4c", 0.2559, 0, 0.4985], ["Cu", "8f", 0.1261, 0.2489, 0.2496], ["Cu", "8f", 0.379, 0.2481, 0.2489], ["Sb", "2a", 0, 0, 0.4998], ["Sb", "4c", 0.2506, 0, 0.9996], ["As", "2b", 0.5, 0, 0.4979], ["S", "4c", 0.1194, 0, 0.8684], ["S", "4c", 0.1332, 0, 0.37], ["S", "4c", 0.3783, 0, 0.3711], ["S", "4c", 0.3809, 0, 0.8673], ["S", "4d", 0, 0.2384, 0.1327], ["S", "4e", 0.5, 0.2515, 0.1215], ["S", "8f", 0.2521, 0.2392, 0.6321]], "relaxed_in": "r²SCAN", "starting_structure": "a calculated one from the Materials Project", "slab": {"atoms": 96, "thickness_A": 11.3, "surface_cell": {"a": 10.68, "b": 15.12, "gamma": 90.0}}}, "values": {"surface_energy_J_per_m2": 0.3, "work_function_eV": 5.35, "tensile_surface_stress_averaged_over_directions_N_per_m": 0.7, "outer_atoms_move_out_from_slab_middle_A": {"S": {"least": -0.21, "greatest": 0.17}, "Cu": {"least": -0.63, "greatest": -0.52}}}, "ground_state": {"method": "r²SCAN", "program": "dft", "energy_above_hull_meV_per_atom": 19, "magnetic_order": "none"}, "notes_on_the_results": {"notes": ["The atoms of so soft a crystal can stay where the learned potential left them, with forces under the limit, so the outer atoms' moves are unsure."]}, "run_times": {"this_property": ["The learned potential PET-OMat, first guess at the structure, which DFT may not use (32 atoms): 11 s on 4 vCPUs (AMD EPYC).", "The learned potential PET-OMat, screening and relaxations of candidate slabs, 4 runs: from 82 s (at most 112 atoms, 1 face) to 7.5 min (at most 166 atoms, 3 faces) on 16 vCPUs (AMD EPYC), summing to 16 min.", "r²SCAN relaxation in a fixed cell, 5 runs (cell with vacuum): from 56 s (32 atoms, 36 k-points, 5 steps) to 3.3 min (96 atoms, 12 k-points, 6 steps) on 16 vCPUs (AMD EPYC), summing to 9.0 min.", "r²SCAN single point, 8 runs: from 52 s (32 atoms, 81 k-points, cell with vacuum) to 3.5 min (96 atoms, 24 k-points, cell with vacuum) on 16 vCPUs (AMD EPYC), summing to 15 min.", "Together these used 11 vCPU-hours.", "These runs were for 5 cuts of its faces together."]}}